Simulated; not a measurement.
{"formula": "Hg2Cd3SeS4", "space_group": "I-4m2", "property": "point defect", "of": {"defect": "S vacancy", "site": ["S", "4f", 0, 0.5, 0.6455]}, "method": {"name": "DD-RSH-CAM supercell at one k-point, with the atoms held where r²SCAN+rVV10 left them after a search in PBEsol, and corrected for its size", "program": "VASP 6.6.1, with our DFT code for the band gap and the permittivities, and pydefect 0.10.1 for the correction", "known_error": "Seven anion vacancies' levels were 0.2 eV from measured ones on average."}, "notes": ["Those differ slightly, which adds to the error of any difference between the runs, and can by itself fail a check.", "Only the nearest neighbours are listed, so longer bonds may be left out."], "caution": "Some of these results are doubtful; see the notes after them.", "values": {"host_band_gap_eV": 1.37, "stable_charges": [2, 0], "further_charges_may_be_stable": true, "transition_levels": [{"charges": "+2/0", "above_valence_band_eV": 0.98, "below_conduction_band_eV": 0.39}]}, "structure": {"cell": {"a": 4.186, "c": 29.56}, "sites": [["Hg", "4e", 0, 0, 0.1953], ["Cd", "2a", 0, 0, 0], ["Cd", "4e", 0, 0, 0.4029], ["Se", "2c", 0, 0.5, 0.25], ["S", "4f", 0, 0.5, 0.0486], ["S", "4f", 0, 0.5, 0.6455]], "relaxed_in": "r²SCAN+rVV10", "starting_structure": "a calculated one, made by putting other elements into a structure from the Materials Project or the Crystallography Open Database and relaxing it with the learned potential PET-OMat"}, "ground_state": {"method": "r²SCAN+rVV10", "program": "our DFT code", "energy_above_hull_meV_per_atom": 20, "magnetic_order": "none"}, "notes_on_the_results": {"notes": ["Charges from +2 to 0 were calculated, in a supercell of 90 atoms whose images lie 12.6 Å apart. There, at one mean-value k-point, away from Γ, VASP relaxed nine defect structures with PBEsol, and then, with r²SCAN+rVV10, the best at each charge that the defect held. A relaxation stops, often at its first step in the second functional, once it is predicted to gain under 4 meV more in the first or 8 meV in the second, and that gain is counted. One that runs out of steps may have up to 50 meV left. The size correction (after Kumagai and Oba) uses a static permittivity taken as 11.5 to 13.9 by axis. In our DFT code's perturbation theory with r²SCAN a polar vibration is too near zero in frequency to fix the permittivity, and that vibration is taken as real and very soft. That functional gives this crystal a direct gap of only 0.53 eV, so the permittivity is a rough one, from a coarse k-mesh that avoids the points of high symmetry. Of two sites it is on the one that is lowest at a charge of +2, by 0.59 eV in PBEsol. Its other charges were started only there, and on another site its levels may differ.", "VASP then ran DD-RSH-CAM on two of the defect's structures and on the perfect cell, with the atoms held. Those are the states that were stable in r²SCAN or might become so, and the hybrid hasn't tested any other charge. The valence-band top is the perfect cell's highest level, moved by r²SCAN's step from its k-point to the true top, and the gap of 1.4 eV is DD-RSH-CAM's by our DFT code. These values leave out spin–orbit coupling, which narrows the ground state's gap by 0.04 eV. DD-RSH-CAM's share of exact exchange falls from 100% at short range to 13% at long range, which is the inverse of the crystal's electronic permittivity, and is half way between at 0.4 Å.", "As the Fermi level rises through the gap, the defect's charge goes from +2 to 0. (+2/0) lies 0.98 eV above the valence-band top and 0.39 eV below the conduction-band bottom. It takes more than one electron at once (negative U), and there the charge +1 lies 0.36 eV higher by a hydrogen-like estimate. No negative state was found to be stable in the gap.", "Counting from the valence-band top, the study from r²SCAN+rVV10's energies, in HSE06's gap of 1.0 eV, has (+2/0) at 0.45 eV. That puts (+2/0) 0.59 eV below HSE06's conduction-band bottom.", "At a charge of +2, its 2 nearest Cd (at first 2.54 Å away) move about 0.6 Å outwards, and its 2 nearest Hg (at first 2.56 Å away) move about 0.7 Å outwards. At a charge of 0, one Hg atom nearby moves 1.5 Å towards the site, and then has 2 Cd at 2.96 Å, 1 S at 3.04 Å and 2 Se at 3.11 Å.", "No run was made at a negative charge, since the search stops where PBEsol shows no level of the defect's own for more electrons, so such a state isn't ruled out.", "The remaining notes are on the crystal's structure and ground state.", "In r²SCAN+rVV10, a gap as narrow as this crystal's is often half the real one, or less."]}, "run_times": {"this_property": ["Our DFT code, r²SCAN DFPT permittivity and Born charges with their ground state (10 atoms, 243 k-points, further k-points of its own for the field's response): 78 s on 16 vCPUs (AMD EPYC).", "Our DFT code, RPA@r²SCAN dielectric matrix at one q-point with its ground state (10 atoms, 9 k-points, 1,080 empty bands, 150 eV screening cutoff): 61 s on 16 vCPUs (AMD EPYC).", "Our DFT code, DD-RSH-CAM single point (10 atoms, 81 k-points): 89 s on 16 vCPUs (AMD EPYC).", "Our DFT code, DD-RSH-CAM's screened stand-in single point with band energies (10 atoms, 81 k-points, bands at 1 k-point): 2.6 min on 16 vCPUs (AMD EPYC).", "Our DFT code, r²SCAN single point, 2 runs (10 atoms): 9 s (49 k-points) and 26 s (243 k-points) on 4 vCPUs (AMD EPYC).", "Our DFT code, r²SCAN single point with band energies, 3 runs (10 atoms): from 12 s (81 k-points, bands at 4 k-points) to 31 s (128 k-points, bands at 74 k-points) on 4 vCPUs (AMD EPYC), summing to 60 s.", "Our DFT code, HSE06 single point with band energies (10 atoms, 81 k-points, bands at 1 k-point): 2.1 min on 16 vCPUs (AMD EPYC).", "Our DFT code, r²SCAN DFPT permittivity and Born charges with their ground state (10 atoms, 49 k-points): 16 min on 4 vCPUs (Intel Xeon Platinum 8375C).", "Our DFT code, r²SCAN DFPT Γ-point phonons with their ground state (10 atoms, 49 k-points): 49 min on 4 vCPUs (AMD EPYC).", "pydefect, finite-size charge corrections, 8 runs: 2 to 3 s each on 4 vCPUs, summing to 18 s.", "Its runs, timed or not, include those on the perfect crystal, and the semilocal search for the defect's structures."]}}